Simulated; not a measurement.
{"formula": "Co3RhPd", "space_group": "Cmcm", "property": "relaxed structure and formation energy", "method": {"name": "r²SCAN", "program": "dft", "known_error": "On magnetic metals in our tests, it missed measured formation enthalpies by 0.08 eV per atom and volumes by 2% on average. Its competing phases and elements may have used any of our builds. Put on one zero, their energies agreed within 0.13 meV per atom in nine of ten, but about one magnetic run in fifty ended in another state."}, "notes": ["A learned potential took the relaxation's first steps, and DFT finished it. No distortion of lower symmetry was looked for, except any that an order of spins or orbitals brings, so the crystal may be unstable against one.", "The hull is built from a list of measured and predicted phases of these elements, in the same method. Most of those were relaxed by a learned potential and then loosely by DFT, which in a few left the potential's cell as it was.", "In our tests the cohesive energies of 22 transition metals missed by 0.4 eV per atom on average, and a compound carries its elements' errors in proportion.", "The states at the Fermi level are averaged over about 0.1 eV.", "A label such as Co1 counts that element's sites, in the structure's order.", "Our list of phases has no other structure of this formula, so none was compared.", "r²SCAN puts the magnetic metals Cr, Fe and Co too low in energy beside many of their compounds, so one that has been made can seem unstable, most of all where that element is among its competing phases. In our tests, the formation energies of CoSb, Co₂P, Zr₂Co, HfCo₂, FeGe, FeSi and Cr₃Si lay about 0.1 to 0.2 eV per atom above measured ones, but those of Pt's alloys with Cr or Fe (CrPt₃, FePt, FePt₃ and Fe₃Pt) lay about as far below.", "The calculation leaves out spin–orbit coupling, which is strong on Rh, and can change or remove the moments, and with them the order and any gap.", "r²SCAN can give a metal moments that are too large, or that the real one lacks, and can choose the wrong order."], "values": {"formation_energy_eV_per_atom": 0.057, "energy_above_hull_meV_per_atom": 77, "cohesive_energy_eV_per_atom": 4.69, "band_gap_eV": 0.0, "states_at_fermi_level_per_eV_per_atom": 0.75, "unenhanced_sommerfeld_coefficient_mJ_per_K2_per_mol_of_atoms": 1.77, "density_g_per_cm3": 10.25, "volume_Å3_per_atom": 12.51, "magnetic_order": "ferromagnetic", "kind_of_order_is_decided_in_this_method": true, "net_moment_μB_per_formula_unit": 7.03, "dimensions_of_bonding": 3, "is_polar": false, "nearest_neighbours_Å": {"Co–Co": 2.29, "Co–Pd": 2.51, "Co–Rh": 2.58}, "neighbours": {"Co1": "6 Co (4 at 2.53 and 2 at 2.61 Å), 3 Rh (2 at 2.58 and 1 at 2.92 Å) and 4 Pd at 2.76 Å", "Co2": "7 Co at 2.29 to 2.70 Å, 1 Pd at 2.51 Å and 3 Rh (1 at 2.58 and 2 at 2.60 Å)", "Rh": "9 Co (4 at 2.58, 4 at 2.60 and 1 at 2.92 Å) and 4 Pd at 2.75 Å", "Pd": "6 Co (2 at 2.51 and 4 at 2.76 Å), 2 Pd at 2.58 Å and 4 Rh at 2.75 Å [cuboctahedron]"}, "shortest_distances_of_other_pairs_Å": {"Rh–Rh": 3.87}, "lowest_mixture_of_other_formulas": [{"formula": "Co7Rh6", "space_group": "R-3m", "share_of_atoms": 0.433, "formation_energy_eV_per_atom": -0.029, "structure_is_from": "our own calculations"}, {"formula": "CoPd2", "space_group": "I4/mmm", "share_of_atoms": 0.3, "formation_energy_eV_per_atom": -0.025, "structure_is_from": "Alexandria"}, {"formula": "Co", "share_of_atoms": 0.267}], "energy_above_that_mixture_meV_per_atom": 77}, "structure": {"cell": {"a": 3.9, "b": 12.439, "c": 5.156}, "sites": [["Co", "4c", 0, 0.3815, 0.25], ["Co", "8f", 0, 0.202, 0.5115], ["Rh", "4c", 0, 0.6159, 0.25], ["Pd", "4a", 0, 0, 0]], "relaxed_in": "r²SCAN", "before_relaxation": {"source": "a calculated one from the Alexandria database", "space_group": "Cmcm", "cell": {"a": 3.962, "b": 12.397, "c": 5.212}, "sites": [["Co", "4c", 0, 0.3799, 0.25], ["Co", "8f", 0, 0.2033, 0.5052], ["Rh", "4c", 0, 0.6159, 0.25], ["Pd", "4a", 0, 0, 0]]}}, "notes_on_the_results": {"notes": ["The formation energy is relative to ferromagnetic fcc Co (lower in r²SCAN than its usual form), fcc Rh and fcc Pd (ferromagnetic in r²SCAN, unlike the real metal; the moments lower that metal by about 10 meV per Pd atom)."]}, "run_times": {"relaxation_and_ground_state": ["The learned potential PET-OMat, first guess at the structure, which DFT may not use (10 atoms): 12 s on 4 vCPUs (AMD EPYC).", "r²SCAN single point, 11 runs (10 atoms): from 11 s (240 k-points, light settings) to 39 s (240 k-points, spin-polarised, light settings) on 4 vCPUs, summing to 4.5 min.", "r²SCAN single point, 21 runs (spin-polarised): from 10 s (20 atoms, 120 k-points, light settings) to 48 s (20 atoms, 378 k-points) on 16 vCPUs, summing to 6.7 min.", "r²SCAN relaxation, 5 runs (spin-polarised): from 19 s (10 atoms, 320 k-points, 6 steps) to 88 s (40 atoms, 105 k-points, 6 steps) on 16 vCPUs, summing to 4.8 min.", "r²SCAN single point with band energies (10 atoms, 756 k-points, bands at 301 k-points, spin-polarised): 24 s on 16 vCPUs (AMD EPYC).", "Together these used 3.5 vCPU-hours."]}}